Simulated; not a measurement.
{"property": "core-level binding energies and their shifts (XPS)", "surface": "bare amorphous InGaZnO₄", "species": "CCTBA (dicobalt hexacarbonyl tert-butylacetylene), adsorbed whole. 1 of its O is bonded to 1 Zn of the surface.", "structure_from": "r²SCAN+rVV10 in our DFT code relaxed it, after a search with a learned potential. It's the lowest structure found in which the adsorbate stays whole, and its reactions, which may lead lower, weren't searched for. In that functional it lies at -1.51 eV from the clean slab and the free adsorbate.", "slab": "The slab was cut from a glass that the learned potential PET-MAD-S 1.6 quenched from the melt, and that r²SCAN+rVV10 relaxed to zero stress. Its lower part is held, and carries three split water molecules. That potential placed the water, and annealed the slab, and r²SCAN+rVV10 then chose among several forms. Here its cell has 57 O, 12 Zn, 12 In, 12 Ga, 16 H, 12 C and 2 Co in all, on 1.16 nm², which makes 0.86 of the added species per nm². This is one patch of 1.2 nm² of one glass, whose sites differ from each other and from other patches'.", "definition": "A binding energy is the energy that takes one electron out of that atom's core shell, with the other electrons relaxed and the nuclei held, as in the main line of an X-ray photoelectron spectrum (XPS). It counts from the clean face's vacuum level, with the substrate's own lines held where they are on the clean face, as spectra are aligned in practice. A measured spectrum counts from the sample's Fermi level, and so lies several eV lower, so it's the distances between the lines here, the substrate's included, that compare with one. A shift is this line less the other, so that a positive one is a higher binding energy. Its initial-state part is the change in the depth of the shell's Kohn–Sham level without a hole, and its final-state part is the rest, which is negative where the hole is better screened. Satellites, multiplets and vibrations are left out.", "method": "Plane-wave PAW DFT in VASP 6.6.1, in r²SCAN, HSE06 and PBEsol, all on that one structure, with a cutoff of 450 eV, real-space projectors, Gaussian smearing of 0.05 eV, the Γ point, and the Coulomb kernel cut off across the vacuum. The PAW files are O, Zn, In_d, Ga_d, H, C and Co. Each energy is the difference of two self-consistent total energies, with and without the hole (ΔSCF). The hole is spherical and has no spin, and the rest of the core is frozen. The runs have no spin. The electron leaves the slab. Our own classical correction turns the thin slab, with a hole in every cell, into a thick solid with one hole. It treats the hole as a charge in a layered dielectric (after Komsa and Pasquarello, Phys. Rev. Lett. 110, 095505, 2013), whose permittivity is the slab's own answer to a field in r²SCAN. With a hole the bands' fillings are held, with few or no empty bands, so VASP's warnings of too few bands and of their order are expected. The energy is minimised until a step gains under 3 meV, or for at most 16 steps (twice, if those still gain over 30), in PBEsol from the ground state's orbitals, and then in each other functional from the last one's. That aims at the state which grows out of the ground state, though where the hole pulls an empty level down, electrons can drift into it. Charges are Bader's, from critic2, and count the hole's own. They're only a rough guide to a shift, since a hole makes its atom's basin swell, and the border between two atoms of one element moves easily. So a species' gain of Bader electrons overstates what the hole draws from the slab, most of all where its atom is bonded to the surface. A bond here is a distance within about 0.4 Å of the sum of two covalent radii.", "scale": "The calculation gives only differences, so each functional is made to match one measured line of each element, which no shift depends on: Co 2p3/2 at 778.06 eV from the Fermi level in CoTe₂ (as given by Shelke et al., 2025), with HSE06 made to match r²SCAN on CoCp(CO)2 gas instead; O 1s at 539.9 eV in H2O gas (as given by Ozaki et al., 2016); C 1s at 290.84 eV in CH4 gas (as given by Wang and Chong, 2025); Zn 2p3/2 at 1021.8 eV from the Fermi level in zinc (as given by the X-Ray Data Booklet), with HSE06 made to match r²SCAN on ZnMe2 gas instead; Ga 2p3/2 at 1116.4 eV from the Fermi level in gallium (as given by the X-Ray Data Booklet), with HSE06 made to match r²SCAN on GaMe3 gas instead; In 3d5/2 at 443.9 eV from the Fermi level in indium (as given by the X-Ray Data Booklet), with HSE06 made to match r²SCAN on InMe3 gas instead. ", "known_errors": "Our lab check was on OH, water and small molecules on oxides, half of them on TiO₂. r²SCAN missed 14 measured shifts between two lines of one element in one sample by 0.30 eV on average, or 11% of their mean size (HSE06 by 0.31 eV and PBEsol by 0.29 eV), and by 1.1 at most, and had the right sign in 14 of the 14 of 0.2 eV or more. It missed 4 distances between lines of unlike elements by 0.34 eV on average, or 0.16% (HSE06 by 0.26 eV and PBEsol by 0.53 eV), and by 0.5 at most. That met our own marks. It had no case like this one, with such a species on this sort of substrate, so these values' errors may be larger. A transition metal's own line in a compound is less sure: r²SCAN missed 6 measured shifts of Ti, Cr, Fe and Co between gases by 0.45 eV on average, or 18% (HSE06 by 0.30 eV). The scale of Co, Zn, Ga and In is set in a metallic crystal, and carries over to other materials less well. On such scales r²SCAN's binding energies of gases were off from measurements by -0.1 to +0.1 eV for Sn, -1.2 to -0.3 eV for Ti, -1.1 to -0.3 eV for Cr, +0.3 to +0.4 eV for Fe and +0.2 to +0.9 eV for Co (at most 0.3%), and no other element was tested. A distance between such a line and another element's has that error too, and shifts between like compounds should be surer. On the molecules by which we chose the PAW files, r²SCAN's shifts differed on average from those of all-electron PySCF, whose whole core relaxes, by 0.04 eV for Co (5%; 2 molecules; 0.17 eV in the final-state part alone), 0.03 eV for O (2%; 8 molecules; 0.05 eV in the final-state part alone), 0.05 eV for C (1%; 10 molecules; 0.03 eV in the final-state part alone), 0.14 eV for Zn (6%; 3 molecules; 0.29 eV in the final-state part alone), 0.04 eV for Ga (2%; 4 molecules; 0.29 eV in the final-state part alone) and 0.04 eV for In (2%; 3 molecules; 0.08 eV in the final-state part alone). In tests on a few insulators and semiconductors, a line moved by 0.03 eV on average and 0.16 at most with the holes twice as far apart, at the same coverage (21 holes, in PBEsol); by 0.03 eV on average and 0.10 at most with a thicker slab (9 holes, in PBEsol); by 0.01 eV on average and 0.08 at most with a finer k-mesh (15 holes, in PBEsol); by 0.03 eV on average and 0.13 at most with a cutoff of 600 eV and exact projectors (9 holes, in r²SCAN). Between our thin slabs of one compound, the distance of the substrate's own lines from each other varies by up to about 0.4 eV (0.7 in SrTiO₃). No shift of a surface species from a free molecule was checked against measurements, and such a one also has the error of the face's vacuum level. The lines are for this coverage, and include the field of the species in the other cells. In three PBEsol tests outside metals, a quarter of the coverage moved a line by 0.14 to 0.37 eV, or 14 to 27% of the species' change to the vacuum level. A line also depends on its structure: bonds 0.02 Å shorter moved one molecule's Hf 4f by 0.22 eV.", "substrate": {"about": "Its own lines are of a hole on one atom near the clean slab's middle, which is only 5 Å under its outermost atoms, moved by their initial-state shifts to the mean of that element's atoms there.", "binding_energy_eV": {"In 3d5/2": {"r²SCAN": 450.38, "HSE06": 450.5, "PBEsol": 450.19}, "Ga 2p3/2": {"r²SCAN": 1123.01, "HSE06": 1123.15, "PBEsol": 1122.76}, "Zn 2p3/2": {"r²SCAN": 1027.16, "HSE06": 1027.3, "PBEsol": 1027.0}, "O 1s": {"r²SCAN": 536.04, "HSE06": 536.05, "PBEsol": 536.09}}, "standard_deviation_of_those_atoms'_levels_in_r²SCAN_eV": {"In": 0.25, "Ga": 0.2, "Zn": 0.23, "O": 0.27}, "electronic_permittivity_in_the_slab's_middle_in_r²SCAN": 4.2, "change_of_the_vacuum_level_from_the_clean_face's_in_r²SCAN_eV": -0.52}, "lines": [{"line": "Co 2p3/2", "atom": "Co1", "which_is": "Co in CCTBA, bonded to 5 C and Co", "atoms_like_it_with_itself": 2, "bond_lengths_ang": {"C": [1.76, 1.77, 1.79, 1.94, 1.97], "Co": [2.45]}, "height_over_the_clean_face's_outermost_heavy_atom_ang": 2.2, "binding_energy_eV": {"r²SCAN": 786.77, "HSE06": 786.63, "PBEsol": 786.63}, "shifts": [{"from": "free CCTBA's Co bonded to 5 C and Co", "eV": {"r²SCAN": -0.1, "HSE06": -0.03, "PBEsol": -0.23}, "initial-state_part_in_r²SCAN_eV": 0.76, "final-state_part_in_r²SCAN_eV": -0.86}], "in_r²SCAN": {"bader_charge_without_and_with_the_hole_e": [0.56, 0.4], "species'_gain_of_bader_electrons_with_the_hole": 0.1, "range_of_the_like_atoms'_initial-state_shifts_from_this_one_eV": [0.0, 0.14], "correction_for_the_hole's_images_already_included_eV": 3.21}}, {"line": "O 1s", "atom": "O2", "which_is": "O in CCTBA, bonded to C, and to Zn of the surface", "atoms_like_it_with_itself": 1, "bond_lengths_ang": {"C": [1.16], "surface Zn": [2.25]}, "height_over_the_clean_face's_outermost_heavy_atom_ang": 0.4, "binding_energy_eV": {"r²SCAN": 539.68, "HSE06": 539.69, "PBEsol": 539.58}, "shifts": [{"from": "the substrate's own line", "eV": {"r²SCAN": 3.65, "HSE06": 3.65, "PBEsol": 3.5}, "initial-state_part_in_r²SCAN_eV": 3.06, "final-state_part_in_r²SCAN_eV": 0.59}, {"from": "free CCTBA's O bonded to C", "eV": {"r²SCAN": 0.16, "HSE06": 0.18, "PBEsol": 0.04}, "initial-state_part_in_r²SCAN_eV": 1.29, "final-state_part_in_r²SCAN_eV": -1.13}], "in_r²SCAN": {"bader_charge_without_and_with_the_hole_e": [-1.21, -0.74], "species'_gain_of_bader_electrons_with_the_hole": 0.1, "correction_for_the_hole's_images_already_included_eV": 3.13}}, {"line": "C 1s", "atom": "C3", "which_is": "C in CCTBA, bonded to O and Co", "atoms_like_it_with_itself": 5, "bond_lengths_ang": {"O": [1.14], "Co": [1.76]}, "height_over_the_clean_face's_outermost_heavy_atom_ang": 2.1, "doubt": "Its energy was slow to settle, probably as electrons drifted into a level that the hole pulls down. So every functional's value may include some or all of that transfer, and a measured line may be split, or lie higher. ", "binding_energy_eV": {"r²SCAN": 293.27, "HSE06": 293.71, "PBEsol": 293.17}, "shifts": [{"from": "free CCTBA's C bonded to O and Co (the mean of 6 such atoms, at 293.23 eV in r²SCAN, which lie from 293.15 to 293.38)", "eV": {"r²SCAN": 0.04, "HSE06": 0.13, "PBEsol": -0.08}, "initial-state_part_in_r²SCAN_eV": 0.84, "final-state_part_in_r²SCAN_eV": -0.8}], "in_r²SCAN": {"bader_charge_without_and_with_the_hole_e": [1.05, 0.49], "species'_gain_of_bader_electrons_with_the_hole": 0.09, "range_of_the_like_atoms'_initial-state_shifts_from_this_one_eV": [-0.19, 0.13], "correction_for_the_hole's_images_already_included_eV": 3.21}}, {"line": "C 1s", "atom": "C4", "which_is": "C in CCTBA, bonded to O and Co", "atoms_like_it_with_itself": 1, "bond_lengths_ang": {"O": [1.16], "Co": [1.72]}, "height_over_the_clean_face's_outermost_heavy_atom_ang": 0.9, "doubt": "Its energy was slow to settle, probably as electrons drifted into a level that the hole pulls down. So every functional's value may include some or all of that transfer, and a measured line may be split, or lie higher. ", "binding_energy_eV": {"r²SCAN": 293.29, "HSE06": 293.71, "PBEsol": 293.19}, "shifts": [{"from": "free CCTBA's C bonded to O and Co (the mean of 6 such atoms, at 293.23 eV in r²SCAN, which lie from 293.15 to 293.38)", "eV": {"r²SCAN": 0.06, "HSE06": 0.13, "PBEsol": -0.05}, "initial-state_part_in_r²SCAN_eV": 1.37, "final-state_part_in_r²SCAN_eV": -1.31}], "in_r²SCAN": {"bader_charge_without_and_with_the_hole_e": [0.99, 0.39], "species'_gain_of_bader_electrons_with_the_hole": 0.11, "correction_for_the_hole's_images_already_included_eV": 3.16}}, {"line": "O 1s", "atom": "O5", "which_is": "O in CCTBA, bonded to C", "atoms_like_it_with_itself": 5, "bond_lengths_ang": {"C": [1.14]}, "height_over_the_clean_face's_outermost_heavy_atom_ang": 4.3, "doubt": "Its energy was slow to settle, probably as electrons drifted into a level that the hole pulls down. So every functional's value may include some or all of that transfer, and a measured line may be split, or lie higher. ", "binding_energy_eV": {"r²SCAN": 539.42, "HSE06": 539.44, "PBEsol": 539.33}, "shifts": [{"from": "the substrate's own line", "eV": {"r²SCAN": 3.38, "HSE06": 3.39, "PBEsol": 3.25}, "initial-state_part_in_r²SCAN_eV": 2.51, "final-state_part_in_r²SCAN_eV": 0.87}, {"from": "free CCTBA's O bonded to C", "eV": {"r²SCAN": -0.1, "HSE06": -0.07, "PBEsol": -0.21}, "initial-state_part_in_r²SCAN_eV": 0.74, "final-state_part_in_r²SCAN_eV": -0.84}], "in_r²SCAN": {"bader_charge_without_and_with_the_hole_e": [-1.14, -0.68], "species'_gain_of_bader_electrons_with_the_hole": 0.09, "range_of_the_like_atoms'_initial-state_shifts_from_this_one_eV": [-0.05, 0.22], "correction_for_the_hole's_images_already_included_eV": 3.29}}, {"line": "C 1s", "atom": "C6", "which_is": "C in CCTBA, bonded to H, C and 2 Co", "atoms_like_it_with_itself": 1, "bond_lengths_ang": {"H": [1.08], "C": [1.34], "Co": [1.94, 1.95]}, "height_over_the_clean_face's_outermost_heavy_atom_ang": 0.8, "binding_energy_eV": {"r²SCAN": 290.0, "HSE06": 290.0, "PBEsol": 290.07}, "shifts": [{"from": "free CCTBA's C bonded to H, C and 2 Co", "eV": {"r²SCAN": -0.19, "HSE06": -0.11, "PBEsol": -0.3}, "initial-state_part_in_r²SCAN_eV": 0.71, "final-state_part_in_r²SCAN_eV": -0.9}], "in_r²SCAN": {"bader_charge_without_and_with_the_hole_e": [-0.34, -1.25], "species'_gain_of_bader_electrons_with_the_hole": 0.09, "correction_for_the_hole's_images_already_included_eV": 3.18}}, {"line": "C 1s", "atom": "C7", "which_is": "C in CCTBA, bonded to 2 C and 2 Co", "atoms_like_it_with_itself": 1, "bond_lengths_ang": {"C": [1.34, 1.5], "Co": [1.97, 1.99]}, "height_over_the_clean_face's_outermost_heavy_atom_ang": 2.0, "binding_energy_eV": {"r²SCAN": 290.25, "HSE06": 290.27, "PBEsol": 290.37}, "shifts": [{"from": "free CCTBA's C bonded to 2 C and 2 Co", "eV": {"r²SCAN": -0.07, "HSE06": -0.01, "PBEsol": -0.19}, "initial-state_part_in_r²SCAN_eV": 0.78, "final-state_part_in_r²SCAN_eV": -0.85}], "in_r²SCAN": {"bader_charge_without_and_with_the_hole_e": [-0.26, -1.2], "species'_gain_of_bader_electrons_with_the_hole": 0.09, "correction_for_the_hole's_images_already_included_eV": 3.21}}, {"line": "C 1s", "atom": "C8", "which_is": "C in CCTBA, bonded to 3 H and C", "atoms_like_it_with_itself": 3, "bond_lengths_ang": {"H": [1.09, 1.09, 1.09], "C": [1.53]}, "height_over_the_clean_face's_outermost_heavy_atom_ang": 4.2, "binding_energy_eV": {"r²SCAN": 290.28, "HSE06": 290.29, "PBEsol": 290.19}, "shifts": [{"from": "free CCTBA's C bonded to 3 H and C", "eV": {"r²SCAN": -0.2, "HSE06": -0.13, "PBEsol": -0.3}, "initial-state_part_in_r²SCAN_eV": 0.46, "final-state_part_in_r²SCAN_eV": -0.66}], "in_r²SCAN": {"bader_charge_without_and_with_the_hole_e": [0.04, -1.1], "species'_gain_of_bader_electrons_with_the_hole": 0.08, "range_of_the_like_atoms'_initial-state_shifts_from_this_one_eV": [-0.1, 0.05], "correction_for_the_hole's_images_already_included_eV": 3.43}}, {"line": "C 1s", "atom": "C9", "which_is": "C in CCTBA, bonded to 4 C", "atoms_like_it_with_itself": 1, "bond_lengths_ang": {"C": [1.5, 1.53, 1.54, 1.54]}, "height_over_the_clean_face's_outermost_heavy_atom_ang": 2.6, "binding_energy_eV": {"r²SCAN": 290.96, "HSE06": 290.99, "PBEsol": 290.98}, "shifts": [{"from": "free CCTBA's C bonded to 4 C", "eV": {"r²SCAN": -0.23, "HSE06": -0.18, "PBEsol": -0.33}, "initial-state_part_in_r²SCAN_eV": 0.55, "final-state_part_in_r²SCAN_eV": -0.78}], "in_r²SCAN": {"bader_charge_without_and_with_the_hole_e": [0.13, -0.99], "species'_gain_of_bader_electrons_with_the_hole": 0.07, "correction_for_the_hole's_images_already_included_eV": 3.28}}, {"line": "Zn 2p3/2", "atom": "Zn10", "which_is": "surface Zn bonded to 3 O, and to O of the species", "atoms_like_it_with_itself": 1, "bond_lengths_ang": {"O": [1.89, 1.92, 1.96], "species O": [2.25]}, "height_over_the_clean_face's_outermost_heavy_atom_ang": -1.8, "binding_energy_eV": {"r²SCAN": 1027.76, "HSE06": 1027.92, "PBEsol": 1027.58}, "shifts": [{"from": "the substrate's own line", "eV": {"r²SCAN": 0.6, "HSE06": 0.63, "PBEsol": 0.59}, "initial-state_part_in_r²SCAN_eV": 0.56, "final-state_part_in_r²SCAN_eV": 0.04}], "in_r²SCAN": {"bader_charge_without_and_with_the_hole_e": [1.3, 1.89], "correction_for_the_hole's_images_already_included_eV": 2.88}}], "agreement_of_the_functionals": {"shifts_whose_sign_they_agree_on": 6, "shifts_whose_sign_they_disagree_on": 0, "other_shifts_within_0.1_eV_of_zero_in_one_or_more": 6, "their_mean_span": "0.16 eV, or 22% of the shifts' mean size"}, "clean_face's_top_atoms'_binding_energies_in_r²SCAN_eV": ["Zn bonded to 3 O, 3.0 Å deep: 1027.48", "Zn bonded to 3 O, 1.9 Å deep: 1028.13", "O bonded to Ga and In, 0.0 Å deep: 535.19", "O bonded to 2 Ga and Zn, 3.1 Å deep: 536.43", "O bonded to Zn and 2 Ga, 0.9 Å deep: 537.14", "O bonded to Ga, Zn and In, 2.0 Å deep: 536.06", "O bonded to Ga, Zn and In, 2.1 Å deep: 536.50", "O bonded to 3 Ga, 2.8 Å deep: 535.98", "O bonded to 3 Ga, 1.5 Å deep: 537.15", "O bonded to 2 Ga, 0.4 Å deep: 535.70"], "structure": {"about": "In Å, with z along the outward normal. The atoms with lines are numbered, and the rest of the species and the slab's nearest atoms follow.", "cell_ang": [[10.829, 0.0, 0.0], [0.318, 10.751, 0.0], [0.0, 0.0, 27.0]], "atoms": ["Co1 0.00 0.00 0.00", "O2 3.93 -2.68 -1.87", "C3 -0.37 1.71 -0.17", "C4 2.98 -2.37 -1.28", "O5 1.62 -3.09 2.11", "C6 1.33 -0.12 -1.40", "C7 1.95 0.06 -0.23", "C8 3.00 0.76 1.93", "C9 3.10 0.79 0.41", "Zn10 3.96 -2.16 -4.05", "C 3.06 2.24 -0.09", "C 4.41 0.14 -0.04", "C -0.19 -0.23 1.77", "O -0.31 -0.39 2.89", "C -1.47 -0.58 -0.79", "O -2.43 -0.91 -1.34", "O -0.64 2.81 -0.29", "Co 1.51 -1.86 -0.54", "C 1.57 -2.60 1.08", "C 0.38 -2.73 -1.60", "O -0.28 -3.21 -2.41", "H 3.91 2.79 0.32", "H 2.15 2.75 0.21", "H 3.13 2.27 -1.18", "H 4.50 0.12 -1.13", "H 5.25 0.74 0.33", "H 4.50 -0.87 0.36", "H 2.11 1.29 2.28", "H 2.96 -0.27 2.30", "H 3.88 1.24 2.37", "H 1.29 0.16 -2.45", "O 4.31 -0.31 -4.20", "O 2.08 -2.39 -4.38", "O 5.30 -3.42 -4.73", "O 1.47 0.64 -4.64", "O -4.54 1.64 -2.21", "O 3.79 2.69 -3.74", "Ga 1.62 -4.14 -4.06", "In -3.11 0.80 -3.34", "O -1.16 1.14 -3.18", "Ga -0.38 1.06 -4.77", "O 2.01 -5.17 -2.59", "Ga 3.21 1.14 -4.57", "Ga 4.83 -3.75 -6.51", "O 4.92 -1.96 -7.05", "In -5.24 -0.22 -5.95", "O -2.88 -4.29 -3.92", "Ga 3.20 -6.20 -3.49", "Zn -1.49 -4.54 -5.21", "O 2.96 -5.18 -5.03", "O 0.39 -4.63 -5.35", "In 1.32 -1.09 -5.90", "Ga -5.14 2.79 -3.42", "Zn -3.48 -2.60 -4.56", "O -3.70 -0.76 -4.56"]}, "run_times": ["the ground state of a slab in VASP, in PBEsol and then r²SCAN and then HSE06, with its answer to a field (123 atoms): 3,141 s on 16 vCPUs (AMD EPYC).", "a core hole of a slab in VASP, in PBEsol and then r²SCAN and then HSE06, 10 runs (123 atoms): 1,379 to 2,559 s each on 16 vCPUs (AMD EPYC, Intel Xeon)."]}